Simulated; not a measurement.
{"formula": "Pd4Au3Sb2", "space_group": "C2/m", "property": "relaxed structure and formation energy", "method": {"name": "r²SCAN", "program": "dft", "known_error": "On compounds other than oxides and halides in our tests, it missed measured formation enthalpies by 0.06 eV per atom and volumes by 1.6% on average. Its competing phases and elements may have used any of our builds. Put on one zero, their energies agreed within 0.13 meV per atom in nine of ten, but about one magnetic run in fifty ended in another state."}, "notes": ["A learned potential took the relaxation's first steps, and DFT finished it. No distortion of lower symmetry was looked for, except any that an order of spins or orbitals brings, so the crystal may be unstable against one.", "The values with spin–orbit coupling rest on a further run, with no atom moved. All the others leave it out.", "The hull is built from a list of measured and predicted phases of these elements, in the same method. Most of those were relaxed by a learned potential and then loosely by DFT, which in a few left the potential's cell as it was.", "In our tests the cohesive energies of 22 transition metals missed by 0.4 eV per atom on average, and a compound carries its elements' errors in proportion.", "The states at the Fermi level are averaged over about 0.1 eV.", "A label such as Pd1 counts that element's sites, in the structure's order.", "The formation energy is relative to fcc Pd (ferromagnetic in r²SCAN, unlike the real metal; the moments lower that metal by about 10 meV per Pd atom), fcc Au and rhombohedral Sb.", "Our list of phases has no other structure of this formula, so none was compared."], "values": {"formation_energy_eV_per_atom": -0.217, "energy_above_hull_meV_per_atom": 81, "cohesive_energy_eV_per_atom": 3.75, "band_gap_eV": 0.0, "states_at_fermi_level_per_eV_per_atom": 0.29, "unenhanced_sommerfeld_coefficient_mJ_per_K2_per_mol_of_atoms": 0.69, "density_g_per_cm3": 13.36, "volume_Å3_per_atom": 17.4, "magnetic_order": "none", "formation_energy_with_spin_orbit_eV_per_atom": -0.21, "band_gap_with_spin_orbit_eV": 0.0, "states_at_fermi_level_with_spin_orbit_per_eV_per_atom": 0.3, "dimensions_of_bonding": 3, "is_polar": false, "nearest_neighbours_Å": {"Au–Au": 2.71, "Pd–Sb": 2.72, "Pd–Au": 2.85}, "neighbours": {"Pd1": "3 Sb at 2.82 Å, 7 Au at 2.85 to 3.22 Å and 4 Pd (1 at 3.03, 1 at 3.15 and 2 at 3.16 Å)", "Pd2": "4 Sb (3 at 2.72 and 1 at 2.93 Å), 4 Au (3 at 2.85 and 1 at 2.92 Å) and 3 Pd (1 at 3.15 and 2 at 3.16 Å)", "Au1": "8 Pd at 2.85 Å and 6 Sb (2 at 3.19 and 4 at 3.21 Å)", "Au2": "3 Au (2 at 2.71 and 1 at 2.72 Å), 7 Pd at 2.87 to 3.22 Å and 1 Sb at 2.89 Å", "Sb": "7 Pd (3 at 2.72, 3 at 2.82 and 1 at 2.93 Å) and 4 Au (1 at 2.89, 1 at 3.19 and 2 at 3.21 Å)"}, "lowest_mixture_of_other_formulas": [{"formula": "Pd2Sb", "space_group": "Cmc2_1", "share_of_atoms": 0.667, "formation_energy_eV_per_atom": -0.446, "structure_is_from": "the Materials Project"}, {"formula": "Au", "share_of_atoms": 0.333}], "energy_above_that_mixture_meV_per_atom": 81}, "structure": {"cell": {"a": 7.863, "b": 4.557, "c": 8.741, "beta": 90.25}, "sites": [["Pd", "4i", 0, 0, 0.6734], ["Pd", "4i", 0.3337, 0, 0.8736], ["Au", "2a", 0, 0, 0], ["Au", "4i", 0.3331, 0, 0.5395], ["Sb", "4i", 0.333, 0, 0.209]], "relaxed_in": "r²SCAN", "before_relaxation": {"source": "a calculated one from the Alexandria database", "space_group": "C2/m", "cell": {"a": 7.929, "b": 4.608, "c": 8.774, "beta": 90.55}, "sites": [["Pd", "4i", 0.0003, 0, 0.6722], ["Pd", "4i", 0.3337, 0, 0.8778], ["Au", "2a", 0, 0, 0], ["Au", "4i", 0.3331, 0, 0.5433], ["Sb", "4i", 0.3332, 0, 0.2105]]}}, "notes_on_the_results": {"notes": ["The crystal's structure is within 0.1 Å of space group P-3m1.", "No lower state came from starting with parallel spins."]}, "run_times": {"relaxation_and_ground_state": ["The learned potential PET-MAD, first guess at the structure, which DFT may not use (9 atoms): 15 s on 4 vCPUs (AMD EPYC).", "r²SCAN single point, 4 runs (9 atoms): from 9 s (60 k-points, spin-polarised) to 24 s (192 k-points, spin-polarised, light settings) on 4 vCPUs (AMD EPYC), summing to 56 s.", "r²SCAN relaxation, 2 runs (9 atoms): 16 s (256 k-points, 10 steps) and 22 s (605 k-points, 4 steps) on 16 vCPUs (AMD EPYC).", "r²SCAN single point with band energies (9 atoms, 300 k-points, bands at 396 k-points): 13 s on 16 vCPUs (AMD EPYC).", "r²SCAN single point with density of states (9 atoms, 144 k-points, 1,152-point k-mesh for the density of states): 16 s on 16 vCPUs (Intel Xeon).", "r²SCAN+SOC single point with density of states (9 atoms, 144 k-points, 1,152-point k-mesh for the density of states): 38 s on 16 vCPUs (AMD EPYC).", "Together these used 33 vCPU-minutes."]}}